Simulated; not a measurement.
{"step": "Mo(NH)Cl2* + H* → Mo(NH)Cl* + HCl*", "face": "β-Mo₂N(001)", "about": "Part of a network of reactions for the thermal atomic layer deposition of Mo2N on itself. The slab was cut from the crystal at rev-vdW-DF2's lattice (a = 4.244, c = 7.987 Å), and is 10.3 Å thick, with its lowest 67% of atoms held and Mo and N outermost. In rev-vdW-DF2 it had the lowest surface energy of 12 endings with the film's own formula, of 8 low-index faces that aren't polar, each in its smallest cell. In rev-vdW-DF2's tests of this slab with Cl, CO and an adatom, a finer k-mesh than the energies' moved an energy of adsorption by up to 0.03 eV (1.3%), a wider cell (where the site was the same) by 0.01 eV (0.4%), and more held layers by 0.01 eV (0.6%), where the percentages are of those energies' mean size. In rev-vdW-DF2 3.5% of the bulk crystal's phonon modes are imaginary, down to 125i cm⁻¹, so it may distort, though this slab didn't. By that functional's static energies this ending would take up more N wherever the film is stable, so a lone fragment here binds to a face that would probably be partly covered. Vibrations are taken on a rigid slab, so by the reduced mass the stretch of a bond to one of its N, other than H's, can be a quarter or more too low. The film is taken to be this form of the crystal, though it may grow in another, or be amorphous.", "method": "Plane-wave PAW DFT in our DFT code. rev-vdW-DF2 made the structures and vibrations, from starts that learned potentials proposed, and r²SCAN+rVV10, optB88-vdW and RPBE are single points on those structures. optB88-vdW is close kin to rev-vdW-DF2, so their agreement shows little, and RPBE has no dispersion, so it binds large fragments too weakly. A star marks what is adsorbed. Each fragment is alone in its cell on a clean face, where a film that grows is crowded and rough. Energies are electronic, with no zero-point energy unless they say so. The slab is Mo72N36, with its lowest 72 atoms held, in a cell of 1.08 nm² by 27.5 Å, with a dipole correction. Its k-mesh is 2×2 shifted for structures and 3×3 shifted for energies, which are extrapolated from a Gaussian smearing of 0.2 eV. Each energy had a search for lower electronic states. rev-vdW-DF2's also tested for a magnet, and the other methods have spin only where it found one. Wavenumbers are with the slab held still, so by the reduced mass the stretch of a bond to one of its atoms is too low, by up to about half where that atom is much the lighter. Reactants and products are each at their lowest found, and apart, from runs that aren't among those timed here. Atoms count as bonded within 1.22 times the sum of their covalent radii plus 0.1 Å, and hollows of different stacking aren't told apart.", "search": "The learned potential PET-MAD began 36 scans and 80 guesses with the bonds half made, and refined the lowest. Another learned potential climbed from 32 copies of the lowest tops. DFT tried 1 of the lowest paths, and a lower one may exist. Moves between sites and conformers are taken to be faster than the step. One calculator jumped between all these structures, which is the likely cause of any warning on its trajectory's energy.", "known_errors": ["Against 15 barriers of small molecules on Ru, Rh, Ir and NiAl, derived from measurements (three are those of functionals that match molecular beams, one of them RPBE), the mean absolute error was 0.41 eV (46% of the mean size) in rev-vdW-DF2, 0.50 (55%) in r²SCAN+rVV10, 0.35 (39%) in optB88-vdW and 0.16 (18%) in RPBE. On average rev-vdW-DF2 put the 7 from the gas 0.56 eV (77%) too low, the 5 splittings on the surface 0.29 eV (31%) too low and the 3 recombinations 0.28 eV (22%) too high. In rev-vdW-DF2, 29 differences between them of over 0.2 eV (0.87 on average) were 58% off, and 86% had the right sign. So rev-vdW-DF2 missed our pass mark (0.2 eV and 25%, with differences under 50% off and 85% right in sign). RPBE met it. Trends between faces are barely tested. No measured case had a halogen, a precursor or a large ligand, or was on Mo or a silicide.", "In all 26 whole reactions that were checked against tabulated enthalpies (of metal halides, carbonyls and RuO₄), all four methods put the way from the gaseous precursor to the film too far uphill, by a mean 1.6 to 1.9 eV a molecule (47% to 57% of the mean size). Their spread doesn't show this error, and how it's shared among the steps is unknown.", "A random 162 steps were searched again on PET-MAD alone, about three times as hard and from another seed. In rev-vdW-DF2 its top was over 0.1 eV lower (about 14% of a typical barrier) in 24, and that much higher in 11. Only 10 of the lower ones were converged saddles that lead to the products, and those were at most 0.5 eV lower.", "As a test of the program alone, VASP made r²SCAN+rVV10 single points on the same structures for 1099 steps of smaller fragments without spin. Its barriers differed from our DFT code's by a mean 0.004 eV (0.6% of their mean size), and by at most 0.03."], "outcome": "The top is a saddle that was converged on DFT's forces, with a negative curvature along its mode. DFT relaxations from its two sides gave the structures before and after it. Those could stop at 0.05 eV/Å, so either may be a shelf and no true minimum. It's the highest point of a path of several stages, not all of which DFT followed.", "top_above_the_reactants_eV": {"r²SCAN+rVV10": 2.52, "optB88-vdW": 2.35, "RPBE": 2.4}, "reaction_energy_eV": {"rev-vdW-DF2": 1.62, "r²SCAN+rVV10": 1.76, "optB88-vdW": 1.58, "RPBE": 1.45, "range": "0.31 eV, 19% of their mean size (0.18 eV without RPBE)", "signs": "agree"}, "rates": {"about": "By transition-state theory, at kT/h over the highest in free energy of the top and the two sides, with no tunnelling, diffusion or count of equivalent paths. Where two fragments meet, a constant is per site, and is to be multiplied by both coverages. The adsorbate's atoms vibrate harmonically on a rigid slab, with imaginary modes and those under 50 cm⁻¹ raised to that, which understates the entropy of what is loosely bound.", "°C": [200, 300, 400], "forward": {"rev-vdW-DF2_zero_point_change_to_the_top_eV": 0.06, "rev-vdW-DF2_prefactor_over_the_top_at_300_°C_per_s": "8.6e+12", "log10_rate_constant_per_s": {"rev-vdW-DF2": [-13.5, -8.9, -5.6], "r²SCAN+rVV10": [-14.6, -9.8, -6.4], "optB88-vdW": [-12.8, -8.3, -5.1], "RPBE": [-13.3, -8.7, -5.5], "range": [1.8, 1.5, 1.3], "range_without_RPBE": [1.8, 1.5, 1.3]}}, "backward": {"rev-vdW-DF2_zero_point_change_to_the_top_eV": 0.01, "rev-vdW-DF2_prefactor_over_the_top_at_300_°C_per_s": "4.8e+11", "log10_rate_constant_per_s": {"rev-vdW-DF2": [3.1, 4.6, 5.6], "r²SCAN+rVV10": [3.5, 4.9, 5.9], "optB88-vdW": [3.5, 4.9, 5.9], "RPBE": [1.6, 3.3, 4.5], "range": [1.9, 1.6, 1.4], "range_without_RPBE": [0.4, 0.3, 0.3]}}}, "in_rev-vdW-DF2": {"apart": {"Mo(NH)Cl2*": "Mo to 4 Mo; Cl to 1 Mo (×2); N to 1 Mo", "H*": "H to 4 Mo", "Mo(NH)Cl*": "Mo to 4 Mo; Cl to 1 Mo; N to 1 Mo", "HCl*": "Cl to 1 Mo"}, "along_the_path": {"before": {"eV_against_the_top_on_the_structures_mesh": -0.3, "parting_Mo1–Cl3_Å": 2.62, "forming_Cl3–H6_Å": 1.35, "bonded": "Mo to 3 Mo and 1 N; Cl to 1 Mo; N to 2 Mo"}, "top": {"eV_against_the_top_on_the_structures_mesh": 0.0, "parting_Mo1–Cl3_Å": 3.17, "forming_Cl3–H6_Å": 1.32, "bonded": "Mo to 3 Mo and 1 N; Cl to 1 Mo; N to 2 Mo"}, "after": {"eV_against_the_top_on_the_structures_mesh": -0.2, "parting_Mo1–Cl3_Å": 4.33, "forming_Cl3–H6_Å": 1.34, "bonded": "Mo to 3 Mo and 1 N; Cl to 1 Mo (×2); N to 2 Mo"}}, "at_the_top": {"bonds_to_the_slab_Å": {"Mo1–N(s)": [2.08], "Mo1–Mo(s)": [2.24, 2.6, 3.33], "Cl2–Mo(s)": [2.59], "N4–Mo(s)": [2.1, 2.25]}, "own_bonds_Å": {"Mo1–Cl2": 2.52, "Mo1–N4": 2.11, "N4–H5": 1.03, "Cl3–H6": 1.32}, "bader_charge_e": -0.66, "bader_charges_e": {"Mo1": 0.92, "Cl2": -0.64, "Cl3": -0.32, "N4": -1.24, "H5": 0.33, "H6": 0.29}, "work_function_eV": {"clean": 4.15, "with_it": 4.03}, "d_band_centre_of_the_bonded_atoms_when_clean_eV": -0.3, "largest_move_of_a_slab_atom_Å": 0.28, "wavenumbers_cm-1": "63i 53 80 94 122 162 174 230 246 266 299 328 446 517 654 838 2497 3265", "structure_Å": "Mo1 0.00 0.00 1.48; Cl2 1.11 2.09 2.33; Cl3 1.37 -2.62 2.64; N4 -1.32 -1.64 1.36; H5 -2.01 -1.71 2.13; H6 2.59 -2.33 2.25; Mo(s) 1.17 -0.42 -0.38; N(s) -0.64 1.37 0.04; Mo(s) 1.10 2.66 -0.19; Mo(s) -1.95 -0.39 -0.20; Mo(s) -1.86 -3.14 -0.23"}}, "run_times": ["a search for a fragment's poses with the learned potential PET-MAD (113 atoms): 770 s on 16 vCPUs (AMD EPYC).", "a search for a step's saddles with the learned potential PET-MAD (114 atoms): 5,116 s on 16 vCPUs (Intel Xeon).", "rev-vdW-DF2 search for a saddle and its ends in our DFT code, with the learned potential PET-MAD choosing the steps, 2 runs (114 atoms): 1,033 to 1,308 s each on 16 vCPUs (AMD EPYC).", "rev-vdW-DF2 relaxation of a slab in our DFT code (108 atoms): 56 s on 16 vCPUs (AMD EPYC).", "rev-vdW-DF2 single point on a slab in our DFT code, with a search for lower electronic states, 3 runs (108 to 114 atoms): 31 to 1,487 s each on 16 vCPUs (AMD EPYC, Intel Xeon).", "r²SCAN+rVV10 single point on a slab in our DFT code, with a search for lower electronic states, 2 runs (108 to 114 atoms): 227 to 263 s each on 16 vCPUs (AMD EPYC).", "optB88-vdW single point on a slab in our DFT code, with a search for lower electronic states, 2 runs (108 to 114 atoms): 86 to 95 s each on 16 vCPUs (Intel Xeon).", "RPBE single point on a slab in our DFT code, with a search for lower electronic states, 2 runs (108 to 114 atoms): 122 to 127 s each on 16 vCPUs (Intel Xeon).", "searches for saddles and their ends with a learned potential, and not DFT (114 atoms): 15 s on one shared H100.", "rev-vdW-DF2 force constants of an adsorbate by finite differences in our DFT code (114 atoms): 1,035 s on 16 vCPUs (Intel Xeon)."]}